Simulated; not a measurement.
{"formula": "Ag5Al", "space_group": "Cm", "property": "optical response and colour of a metal", "method": {"name": "r²SCAN", "program": "dft", "known_error": "In our tests on 21 metals, its reflectance near 633 nm missed the measured one by 4 percentage points in the median, but by 19 to 28 in copper, TiN and AuAl₂, and in an earlier test by 38 in VN."}, "notes": ["The spectrum is that of independent particles, without local fields or spin–orbit coupling. The free electrons' damping isn't calculated, but taken as 0.1 eV. The transitions between bands are smeared by 0.1 eV, and their lifetimes, which would smooth peaks and dips, are left out.", "A reflectance is a flat surface's at normal incidence, and the colour is that of its mirror reflection in daylight. They and ε are means over polarisations. The film is free-standing and has that mean ε, and the sunlight is AM1.5G. The sphere is far smaller than the wavelength, and a value for a range is a mean over photon energy.", "r²SCAN puts the filled d bands of Ag too high, so any transitions from them begin too low, in a true metal by some tenths of an eV.", "The lowest plasmon is taken as the first energy at which ε₁ rises through zero with an ε₂ under 2, or under 5 if that zero is sharp."], "structure": {"cell": {"a": 10.585, "b": 2.918, "c": 6.82, "beta": 105.86}, "sites": [["Ag", "2a", 0, 0, 0], ["Ag", "2a", 0.0416, 0, 0.607], ["Ag", "2a", 0.3198, 0, 0.6789], ["Ag", "2a", 0.3746, 0, 0.2608], ["Ag", "2a", 0.6605, 0, 0.3356], ["Al", "2a", 0.711, 0, 0.9391]], "relaxed_in": "r²SCAN", "starting_structure": "a calculated one from the Alexandria database"}, "values": {"unscreened_plasma_energy_of_free_electrons_eV": 6.79, "least_unscreened_plasma_energy_over_polarisations_eV": 6.55, "polarisation_of_plasmon_and_onset": "none, as they are those of the mean ε", "lowest_plasmon_eV": null, "interband_onset_eV": null, "reflectance_percent": {"450 nm": 72, "550 nm": 83, "633 nm": 84, "650 nm": 84}, "permittivity_at_633_nm": {"ε1": -21, "ε2": 11}, "interband_ε2": {"0.5 eV": 107, "0.75 eV": 72, "1 eV": 44, "1.25 eV": 28, "1.5 eV": 22, "2 eV": 9.3, "3 eV": 4.8, "5 eV": 3.9}, "plasmonic_quality_−ε1/ε2_at_633_nm": 2.0, "colour_CIELAB": {"L*": 93, "a*": -2, "b*": 8, "C*": 8}, "sunlight_absorbed_by_an_opaque_piece_percent": 19, "daylight_through_a_10_nm_film_percent": 34, "width_of_hyperbolic_range_eV": 0.0, "absorption_of_a_small_sphere_in_water_um2_per_um3": {"400 to 700 nm": 22, "700 to 1350 nm": 2.1}, "mean_interband_ε2_from_800_to_2500_nm": 52}, "ground_state": {"method": "r²SCAN", "program": "dft", "energy_above_hull_meV_per_atom": 29, "magnetic_order": "none"}, "notes_on_the_results": {"notes": ["The free electrons' plasma energy is 6.79 eV (7.1 at 17° from c, 6.7 along b and 6.5 at 33° from a). The mean ε₁ first rises through zero at 7.22 eV, but with an ε₂ of 2.2 that is too damped to count as a plasmon. With such a loss a zero counts only if its width is under a fifth of its energy, and this one's width is more than that energy. The mean ε has no plasmon up to 22 eV.", "Up to 8 eV, the mean ε₂ of the transitions between bands has a local peak of 109 at 0.5 eV. It is already over 1 at 0.3 eV, the lowest energy that is looked at, so no onset is given.", "At 633 nm, depending on the polarisation, the reflectance runs from 83 to 86%, a contrast of 3 points.", "The absorption of a small sphere of it in water has no strong, clear peak between 0.5 and 5 eV, but rises to 113 μm² per μm³ by 5 eV. The sphere's plasmon needs ε₁ near −3.5 and a small ε₂.", "From 6.85 eV to 7.73 eV, ε₁ is negative for one polarisation and positive for another. But to count as hyperbolic it has to be larger in size than ε₂ in both, and no such range is 0.05 eV wide. Within that stretch it comes nearest at 7.17 eV, where ε is −0.29 + 2.3i at 36° from a and 0.28 + 2.2i along b."]}, "run_times": {"this_property": ["r²SCAN single point with independent-particle optics (6 atoms, 675 k-points, 82 bands, k·p interpolation between the k-points): 99 s on 4 vCPUs (AMD EPYC)."]}}